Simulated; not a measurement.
{"formula": "SiO2", "space_group": "P3_221", "property": "a dopant's or impurity's charge states, levels and formation energy", "of": {"defect": "Cu on Si's site"}, "series": ["Guests on Si's site in SiO2 (P3_221)", "Cu on Si's site in different crystals"], "results": {"r²SCAN": {"method": {"name": "r²SCAN supercell at one k-point, searched from several starting structures in PBEsol, with more supplied afterwards, corrected for its size, and set against HSE06's band edges, with the energies of the states that are stable or nearly so from a larger supercell of 162 atoms", "program": "VASP 6.6.1 for the supercells and the alignment of the band edges, and our DFT code for the host's permittivities, gap in HSE06 and competing phases, with our own scripts for the search, the relaxations and the size correction", "known_error": "As it's run here, against 45 measured levels of 3d metals on a site (19 in Si or Ge), this method was 0.21 eV off on average, or 17% of the gap (101% at worst), and mostly too high, where guessing mid-gap is 24% off. Any that it didn't find in the gap (8) count as at its edge. That missed our pass mark, since it often mistook the change from one guest to another. As it's run here, 30 levels of 3d metals were 0.19 eV from measured ones on average, or 22% of their mean depth, and mostly too high. Any that it didn't find in the gap (1) count as at its edge. The tests of the method as it's run here weren't blind: the calculation, and our rules for which values count, were refined after results on those cases had been seen, though nothing was fitted to them. With earlier builds and no larger supercell, a blind test passed our mark on 28 levels of Ti to Cu, nearly all in tetrahedral semiconductors, whose depths were 0.18 eV from measured ones on average (21% of the mean depth), though both in gaps of over 3.5 eV were 0.8 eV too high. Formation energies were checked only for 8 interstitial 3d metals in Si, and were 0.43 eV (16%) from measured ones on average, and mostly too low.", "formation_energies": "They are VASP's, all lowered by 0.18 eV, which is our DFT code's difference from it on single points at a charge of −1, each with its own elements. That is because VASP's PAW files here are lighter. At a charge of +2 the shifted energy still lies about 0.16 eV above our DFT code's."}, "values": {"host_band_gap_in_HSE06_eV": 7.79, "stable_charges": [1, 0, -1, -2], "further_charges_may_be_stable": true, "transition_levels": [{"charges": "+1/0", "above_valence_band_eV": 0.82, "below_conduction_band_eV": 6.98}, {"charges": "0/-1", "above_valence_band_eV": 2.51, "below_conduction_band_eV": 5.28}, {"charges": "-1/-2", "above_valence_band_eV": 4.93, "below_conduction_band_eV": 2.86}], "formation_energy_with_fermi_level_at_valence_band_top_eV": {"+1": 3.51, "0": 4.33, "-1": 6.83, "-2": 11.76, "-3": 19.87}, "formation_energy_with_fermi_level_in_mid_gap_eV": 2.94, "growth_for_these_energies": {"favours_the_defect": "most", "chemical_potentials_from_elements_at_0_K_eV": {"Cu": -0.47, "Si": -6.86}, "in_equilibrium_with": ["O₂ gas at 1000 K and 1 bar", "solid CuO from the Materials Project"]}, "unpaired_electrons": {"+1": 4, "0": 3, "-1": 2, "-2": 1}, "capture_of_a_carrier": {"charge_before": -2, "captures": "hole", "zero_phonon_line_eV": 4.93, "relaxation_energy_eV": 0.9, "mean_phonon_energy_meV": 94, "huang_rhys_factor": 9.5, "classical_barrier_to_nonradiative_capture_eV": 4.52, "emission_peak_if_radiative_eV": 4.03, "emission_width_at_300_K_eV": 0.7}}, "bader_charges": {"method": "Bader's partition of r²SCAN's density in our DFT code, on VASP's structures and spins, in units of e. They are usually much smaller than formal charges.", "by_the_cell's_charge": {"+2": {"guest": 1.3, "atom_that_it_replaces": 3.37, "nearest_neighbours": [{"element": "O", "count": 3, "mean_charge": -0.87, "in_the_perfect_crystal": -1.68}]}, "+1": {"guest": 1.55, "atom_that_it_replaces": 3.37, "nearest_neighbours": [{"element": "O", "count": 4, "mean_charge": -1.12, "in_the_perfect_crystal": -1.68}]}, "0": {"guest": 1.57, "atom_that_it_replaces": 3.37, "nearest_neighbours": [{"element": "O", "count": 4, "mean_charge": -1.26, "in_the_perfect_crystal": -1.68}]}, "−1": {"guest": 1.51, "atom_that_it_replaces": 3.37, "nearest_neighbours": [{"element": "O", "count": 4, "mean_charge": -1.42, "in_the_perfect_crystal": -1.68}]}, "−2": {"guest": 1.27, "atom_that_it_replaces": 3.37, "nearest_neighbours": [{"element": "O", "count": 4, "mean_charge": -1.54, "in_the_perfect_crystal": -1.68}]}}}, "second_code": {"method": "Our DFT code repeated the stable states in r²SCAN as single points on VASP's structures and spins, with its own PAW files and its own energies of the elements. It then searched each for a lower electronic state, with the spin free and the atoms held. The structures, the band edges, any change in a larger supercell and any hydrogen-like estimate are taken from the first calculation, so those aren't checked.", "levels_above_valence_band": {"(+1/0)": {"VASP_eV": 0.82, "dft_eV": 0.8, "difference_as_percent_of_the_gap": -0.2}, "(0/−1)": {"VASP_eV": 2.51, "dft_eV": 2.5, "difference_as_percent_of_the_gap": -0.2}, "(−1/−2)": {"VASP_eV": 4.93, "dft_eV": 4.92, "difference_as_percent_of_the_gap": -0.2}}, "formation_energy_from_the_elements_in_mid_gap": {"VASP_eV": 9.51, "dft_eV": 9.33, "difference_as_percent": -1.9}, "search_by_charge": {"+2": "It found no state more than 0.05 eV lower.", "+1": "It found no state more than 0.05 eV lower.", "0": "It found no state more than 0.05 eV lower.", "−1": "It found no state more than 0.05 eV lower.", "−2": "It found no state more than 0.05 eV lower."}}}, "HSE06": {"method": {"name": "HSE06 supercell at one k-point, with the atoms relaxed from where r²SCAN left them after a search in PBEsol, and also from where the other hybrid did, and from the structures that were supplied afterwards, and corrected for its size, with r²SCAN's changes of energy in a larger supercell of 162 atoms", "program": "Our DFT code, after the semilocal runs in VASP 6.6.1, with our own scripts for the search, the relaxations and the size correction", "known_error": "As it's run here, against 45 measured levels of 3d metals on a site (19 in Si or Ge), this method was 0.18 eV off on average, or 16% of the gap (101% at worst), where guessing mid-gap is 24% off. Any that it didn't find in the gap (7) count as at its edge. That missed our pass mark, since it often mistook the change from one guest to another. As it's run here, 30 levels of 3d metals were 0.18 eV from measured ones on average, or 21% of their mean depth. Any that it didn't find in the gap (5) count as at its edge. The tests of the method as it's run here weren't blind: the calculation, and our rules for which values count, were refined after results on those cases had been seen, though nothing was fitted to them."}, "values": {"host_band_gap_eV": 7.82, "stable_charges": [1, 0, -1, -2], "further_charges_may_be_stable": true, "transition_levels": [{"charges": "+1/0", "above_valence_band_eV": 1.34, "below_conduction_band_eV": 6.48}, {"charges": "0/-1", "above_valence_band_eV": 1.92, "below_conduction_band_eV": 5.9}, {"charges": "-1/-2", "above_valence_band_eV": 4.3, "below_conduction_band_eV": 3.52}], "capture_of_a_carrier": {"charge_before": -2, "captures": "hole", "zero_phonon_line_eV": 4.3, "relaxation_energy_eV": 1.0, "mean_phonon_energy_meV": 100, "huang_rhys_factor": 10.0, "classical_barrier_to_nonradiative_capture_eV": 2.75, "emission_peak_if_radiative_eV": 3.31, "emission_width_at_300_K_eV": 0.76}}}, "DD-RSH-CAM": {"method": {"name": "DD-RSH-CAM supercell at one k-point, with the atoms relaxed from where r²SCAN left them after a search in PBEsol, and also from where the other hybrid did, and from the structures that were supplied afterwards, and corrected for its size, with r²SCAN's changes of energy in a larger supercell of 162 atoms", "program": "Our DFT code, after the semilocal runs in VASP 6.6.1, with our own scripts for the search, the relaxations and the size correction", "known_error": "As it's run here, against 42 measured levels of 3d metals on a site (19 in Si or Ge), this method was 0.23 eV off on average, or 19% of the gap (89% at worst), where guessing mid-gap is 24% off. Any that it didn't find in the gap (7) count as at its edge. That missed our pass mark, since it often mistook the change from one guest to another. It gave no value for 3 more. As it's run here, 27 levels of 3d metals were 0.44 eV from measured ones on average, or 51% of their mean depth. We count that as a miss. Any that it didn't find in the gap (7) count as at its edge. It gave no value for 3 more, which may be the harder ones. The tests of the method as it's run here weren't blind: the calculation, and our rules for which values count, were refined after results on those cases had been seen, though nothing was fitted to them."}, "values": {"host_band_gap_eV": 10.96, "stable_charges": [1, 0, -1, -2], "further_charges_may_be_stable": true, "transition_levels": [{"charges": "+1/0", "above_valence_band_eV": 3.73, "below_conduction_band_eV": 7.24}, {"charges": "0/-1", "above_valence_band_eV": 3.73, "below_conduction_band_eV": 7.23}, {"charges": "-1/-2", "above_valence_band_eV": 6.03, "below_conduction_band_eV": 4.94}], "capture_of_a_carrier": {"charge_before": -2, "captures": "hole", "zero_phonon_line_eV": 6.03, "relaxation_energy_eV": 1.32, "mean_phonon_energy_meV": 99, "huang_rhys_factor": 13.4, "classical_barrier_to_nonradiative_capture_eV": 4.19, "emission_peak_if_radiative_eV": 4.71, "emission_width_at_300_K_eV": 0.87}}}}, "agreement": "The functionals r²SCAN, HSE06 and DD-RSH-CAM agree that this defect can turn positive (a donor level) or negative (an acceptor level), and that it is stable at a charge of +1, 0, −1 and −2. A level counts here however deep it is, and needn't dope the crystal. Further charges may be stable in each. Of the levels that can be compared, (+1/0) differs most: r²SCAN, HSE06 and DD-RSH-CAM put it 11%, 17% and 34% of the way up their gaps, and differ by 23% of the gap. These results aren't independent: they share the structures that were supplied, the hybrids otherwise start from r²SCAN's structures and spins, or from each other's, and try no other charge, and r²SCAN takes HSE06's band edges. At a charge of +2 their spins differ, with a net moment of 1 μB in r²SCAN, 3 μB in HSE06 and 1 μB in DD-RSH-CAM. At a charge of +1 their spins differ, with a net moment of 4 μB in r²SCAN, 2 μB in HSE06 and 2 μB in DD-RSH-CAM.", "formation_energy_from_the_elements_in_mid_gap": {"about": "The guest comes from its element at 0 K, and any atom that it replaces returns to its own, so no compound limits their chemical potentials. The Fermi level is in the middle of HSE06's gap, and each method has its own lowest charge there. The elements have r²SCAN's structures and magnetic orders in each method, but for weak moments and moves worth under 0.05 eV, and any change that r²SCAN found in a larger supercell is added in each, unless the notes on HSE06 say otherwise. Unless it's noted otherwise, the r²SCAN and rev-vdW-DF2 values are VASP's, shifted by our DFT code's difference from it on single points in r²SCAN. The HSE06 value comes from the same code and supercells as its levels, with no dispersion forces. The rev-vdW-DF2 value comes from single points in VASP on r²SCAN's structures and spins, at each charge within 0.5 eV of the lowest in r²SCAN. HSE06's and rev-vdW-DF2's formation energies haven't been checked against measurements.", "r²SCAN": {"program": "VASP, shifted towards our DFT code", "charge": -1, "energy_eV": 9.33}, "HSE06": {"program": "our DFT code", "charge": -1, "energy_eV": 9.55, "by_charge_with_fermi_level_at_valence_band_top_eV": {"+1": 10.2, "0": 11.54, "−1": 13.46, "−2": 17.77}}, "rev-vdW-DF2": {"program": "VASP, shifted towards our DFT code", "charge": -1, "energy_eV": 9.05}, "agreement": {"on_the_sign": "they agree", "spread_eV": 0.5, "spread_as_percent_of_the_mean_size": 5}}, "explaining_quantities": {"about": "These are for the first supercell, and the charges that came out stable, except those whose energy is only an estimate. Each functional relaxes from the last one's structure, and stops once it's predicted to gain under 8 meV more (16 in r²SCAN, after its first step), so distances may be a few hundredths of an Å off its own minimum, or still the last one's. One k-point can split bonds that should be equal, by as much as 6% for a soft centre in a narrow gap, and so a splitting of that size doesn't show a real distortion. A guest's move off its site may be false too. Orbitals are Kohn–Sham ones at the supercell's one k-point, which misses the band edges, and count from that functional's own valence-band top with no correction for the cell's charge, so they aren't transition levels. The nearest atoms needn't all be bonded.", "host_band_edges_on_r²SCAN's_structure_with_the_mean_potentials_aligned": {"r²SCAN": {"valence_band_top_eV": 0.0, "conduction_band_bottom_eV": 6.6}, "HSE06": {"valence_band_top_eV": -0.89, "conduction_band_bottom_eV": 6.9}}, "host_static_permittivity_in_r²SCAN_principal_values": [4.4, 4.4, 4.6], "r²SCAN": {"moments_and_shares": "within VASP's atomic spheres", "nearest_atoms_of_the_replaced_atom_Å": {"O": [1.61, 1.61, 1.62, 1.62]}, "by_charge": {"+2": {"is_settled": false, "nearest_atoms_Å": {"O": [1.73, 1.73, 1.85, 2.73]}, "guest_off_its_site_Å": 0.79, "largest_move_of_a_host_atom_Å": 1.55, "the_cell's_moment_μB": 1, "moment_on_the_guest_μB": 0.04, "highest_filled_orbital": {"eV": 0.44, "percent_on_the_guest": 28}, "lowest_empty_orbital": {"eV": 1.25, "percent_on_the_guest": 44}}, "+1": {"nearest_atoms_Å": {"O": [1.8, 1.8, 1.8, 1.81]}, "guest_off_its_site_Å": 0.04, "largest_move_of_a_host_atom_Å": 0.32, "the_cell's_moment_μB": 4, "moment_on_the_guest_μB": 1.07, "highest_filled_orbital": {"eV": -0.05, "percent_on_the_guest": 2}, "lowest_empty_orbital": {"eV": 0.19, "percent_on_the_guest": 18}}, "0": {"no_atom_moved_in_this_functional": true, "nearest_atoms_Å": {"O": [1.79, 1.79, 1.79, 1.8]}, "guest_off_its_site_Å": 0.07, "largest_move_of_a_host_atom_Å": 0.35, "the_cell's_moment_μB": 3, "moment_on_the_guest_μB": 1.11, "highest_filled_orbital": {"eV": 0.36, "percent_on_the_guest": 20}, "lowest_empty_orbital": {"eV": 1.13, "percent_on_the_guest": 46}}, "-1": {"nearest_atoms_Å": {"O": [1.82, 1.82, 1.85, 1.85]}, "guest_off_its_site_Å": 0.21, "largest_move_of_a_host_atom_Å": 0.43, "the_cell's_moment_μB": 2, "moment_on_the_guest_μB": 1.03, "highest_filled_orbital": {"eV": 1.43, "percent_on_the_guest": 44}, "lowest_empty_orbital": {"eV": 2.49, "percent_on_the_guest": 60}}, "-2": {"nearest_atoms_Å": {"O": [1.86, 1.86, 1.95, 1.95]}, "guest_off_its_site_Å": 0.3, "largest_move_of_a_host_atom_Å": 0.58, "the_cell's_moment_μB": 1, "moment_on_the_guest_μB": 0.73, "highest_filled_orbital": {"eV": 3.51, "percent_on_the_guest": 76}, "lowest_empty_orbital": {"eV": 4.74, "percent_on_the_guest": 79}}}}, "HSE06": {"moments_and_shares": "Hirshfeld's and Voronoi's, in our DFT code", "nearest_atoms_of_the_replaced_atom_Å": {"O": [1.61, 1.61, 1.61, 1.61]}, "by_charge": {"+2": {"is_settled": false, "nearest_atoms_Å": {"O": [1.71, 1.71, 1.96, 2.84]}, "guest_off_its_site_Å": 0.82, "largest_move_of_a_host_atom_Å": 1.61, "the_cell's_moment_μB": 3, "moment_on_the_guest_μB": 0.82, "highest_filled_orbital": {"eV": 0.35, "percent_on_the_guest": 6}, "lowest_empty_orbital": {"eV": 2.44, "percent_on_the_guest": 32}}, "+1": {"nearest_atoms_Å": {"O": [1.76, 1.77, 1.94, 2.81]}, "guest_off_its_site_Å": 0.77, "largest_move_of_a_host_atom_Å": 1.57, "the_cell's_moment_μB": 2, "moment_on_the_guest_μB": 0.76, "highest_filled_orbital": {"eV": 1.45, "percent_on_the_guest": 20}, "lowest_empty_orbital": {"eV": 4.54, "percent_on_the_guest": 4}}, "0": {"nearest_atoms_Å": {"O": [1.78, 1.78, 1.79, 1.79]}, "guest_off_its_site_Å": 0.05, "largest_move_of_a_host_atom_Å": 0.33, "the_cell's_moment_μB": 3, "moment_on_the_guest_μB": 1.2, "highest_filled_orbital": {"eV": 0.27, "percent_on_the_guest": 7}, "lowest_empty_orbital": {"eV": 2.41, "percent_on_the_guest": 41}}, "-1": {"nearest_atoms_Å": {"O": [1.81, 1.81, 1.83, 1.83]}, "guest_off_its_site_Å": 0.2, "largest_move_of_a_host_atom_Å": 0.43, "the_cell's_moment_μB": 2, "moment_on_the_guest_μB": 1.15, "highest_filled_orbital": {"eV": 1.04, "percent_on_the_guest": 16}, "lowest_empty_orbital": {"eV": 3.89, "percent_on_the_guest": 58}}, "-2": {"nearest_atoms_Å": {"O": [1.86, 1.86, 1.94, 1.95]}, "guest_off_its_site_Å": 0.29, "largest_move_of_a_host_atom_Å": 0.58, "the_cell's_moment_μB": 1, "moment_on_the_guest_μB": 0.81, "highest_filled_orbital": {"eV": 2.64, "percent_on_the_guest": 48}, "lowest_empty_orbital": {"eV": 6.9, "percent_on_the_guest": 77}}}}, "DD-RSH-CAM": {"moments_and_shares": "Hirshfeld's and Voronoi's, in our DFT code", "nearest_atoms_of_the_replaced_atom_Å": {"O": [1.59, 1.59, 1.59, 1.59]}, "by_charge": {"+2": {"is_settled": false, "nearest_atoms_Å": {"O": [1.73, 1.83, 1.98], "Si": [2.83]}, "guest_off_its_site_Å": 1.04, "largest_move_of_a_host_atom_Å": 1.65, "the_cell's_moment_μB": 1, "moment_on_the_guest_μB": 0.88, "highest_filled_orbital": {"eV": 0.76, "percent_on_the_guest": 6}, "lowest_empty_orbital": {"eV": 6.37, "percent_on_the_guest": 4}}, "+1": {"nearest_atoms_Å": {"O": [1.75, 1.76, 1.99], "Si": [2.89]}, "guest_off_its_site_Å": 0.81, "largest_move_of_a_host_atom_Å": 1.64, "the_cell's_moment_μB": 2, "moment_on_the_guest_μB": 0.91, "highest_filled_orbital": {"eV": 1.23, "percent_on_the_guest": 7}, "lowest_empty_orbital": {"eV": 9.05, "percent_on_the_guest": 1}}, "0": {"nearest_atoms_Å": {"O": [1.73, 1.74, 1.74, 2.03]}, "guest_off_its_site_Å": 0.14, "largest_move_of_a_host_atom_Å": 0.39, "the_cell's_moment_μB": 3, "moment_on_the_guest_μB": 1.48, "highest_filled_orbital": {"eV": 0.5, "percent_on_the_guest": 2}, "lowest_empty_orbital": {"eV": 6.29, "percent_on_the_guest": 10}}, "-1": {"nearest_atoms_Å": {"O": [1.78, 1.78, 1.78, 1.78]}, "guest_off_its_site_Å": 0.19, "largest_move_of_a_host_atom_Å": 0.43, "the_cell's_moment_μB": 2, "moment_on_the_guest_μB": 1.54, "highest_filled_orbital": {"eV": 0.9, "percent_on_the_guest": 2}, "lowest_empty_orbital": {"eV": 8.75, "percent_on_the_guest": 75}}, "-2": {"nearest_atoms_Å": {"O": [1.87, 1.87, 1.92, 1.92]}, "guest_off_its_site_Å": 0.27, "largest_move_of_a_host_atom_Å": 0.61, "the_cell's_moment_μB": 1, "moment_on_the_guest_μB": 0.91, "highest_filled_orbital": {"eV": 2.21, "percent_on_the_guest": 21}, "lowest_empty_orbital": {"eV": 11.61, "percent_on_the_guest": 1}}}}}, "structure": {"host": {"relaxed_in": "r²SCAN", "relaxed_by": "our DFT code", "cell": {"a": 4.92, "c": 5.416}, "sites": [["Si", "3a", 0.4689, 0, "2/3"], ["O", "6c", 0.1439, 0.7308, 0.5489]], "starting_structure": "a measured one from the Crystallography Open Database"}, "defect_in_r²SCAN": {"supercell_vectors_Å": [[-4.92, -8.521, 0.0], [-9.839, 0.0, 0.0], [0.0, 0.0, -10.832]], "the_16_nearest_atoms_from_the_guest_by_charge_Å": {"+2, not settled": [["O", 0.44, -0.53, 1.58], ["O", 0.1, 0.5, -1.66], ["O", -1.84, 0.16, 0.16], ["O", -2.34, 1.2, 0.74], ["Si", 0.59, 2.0, -2.02], ["Si", 0.8, -2.09, 1.92], ["O", 0.65, 2.93, -0.68], ["O", 0.76, -3.05, 0.61], ["O", -0.25, 2.39, 2.36], ["O", 3.12, -1.14, -0.69], ["O", 3.19, 1.09, 0.6], ["Si", -1.78, 2.45, 1.94], ["O", 2.08, 1.85, -2.63], ["O", 2.29, -1.97, 2.46], ["O", 1.95, -1.72, -2.96], ["O", -2.67, -1.84, 2.23]], "+1": [["O", 1.04, 0.5, -1.38], ["O", -0.99, -1.42, -0.51], ["O", 1.02, -0.47, 1.41], ["O", -0.99, 1.42, 0.52], ["Si", 1.54, -1.97, 1.87], ["Si", 1.54, 1.99, -1.87], ["Si", -0.98, -2.39, -1.85], ["Si", -0.98, 2.4, 1.86], ["O", 1.55, -2.98, 0.61], ["O", 1.55, 3.01, -0.61], ["O", -1.93, -1.79, 2.4], ["O", 0.49, -2.54, -2.45], ["O", -1.93, 1.81, -2.39], ["O", 0.5, 2.55, 2.46], ["O", 0.52, -2.49, 3.01], ["O", 0.52, 2.5, -3.01]], "0": [["O", 1.05, 0.47, -1.37], ["O", 1.04, -0.45, 1.39], ["O", -1.01, -1.41, -0.47], ["O", -1.0, 1.42, 0.47], ["Si", 1.54, -1.93, 1.85], ["Si", 1.54, 1.95, -1.85], ["Si", -0.97, -2.35, -1.8], ["Si", -0.96, 2.36, 1.8], ["O", 1.59, -2.97, 0.61], ["O", 1.59, 2.99, -0.61], ["O", 0.51, -2.52, -2.43], ["O", 0.51, 2.52, 2.43], ["O", -1.92, -1.82, 2.42], ["O", -1.92, 1.83, -2.41], ["O", -1.93, -1.76, -2.96], ["O", 0.55, -2.51, 3.0]], "-1": [["O", -0.85, 1.53, 0.49], ["O", -0.84, -1.54, -0.49], ["O", 1.12, -0.39, 1.42], ["O", 1.12, 0.39, -1.42], ["Si", 1.65, 1.84, -1.82], ["Si", 1.65, -1.84, 1.82], ["Si", -0.83, 2.44, 1.79], ["Si", -0.83, -2.45, -1.79], ["O", 1.73, 2.88, -0.57], ["O", 1.73, -2.88, 0.57], ["O", -1.8, 1.88, -2.42], ["O", -1.8, -1.88, 2.42], ["O", 0.64, 2.61, 2.46], ["O", 0.64, -2.62, -2.46], ["O", -1.77, -1.83, -2.97], ["O", -1.77, 1.83, 2.97]], "-2": [["O", -0.72, -1.67, -0.39], ["O", -0.73, 1.67, 0.4], ["O", 1.06, 0.4, -1.59], ["O", 1.07, -0.4, 1.58], ["Si", -0.72, 2.46, 1.74], ["Si", -0.72, -2.46, -1.74], ["Si", 1.7, 1.8, -1.87], ["Si", 1.71, -1.8, 1.87], ["O", 1.85, 2.82, -0.6], ["O", 1.85, -2.82, 0.6], ["O", -1.69, 1.94, -2.43], ["O", -1.69, -1.94, 2.42], ["O", 0.73, 2.63, 2.46], ["O", 0.73, -2.64, -2.47], ["O", -3.58, 0.74, -1.07], ["O", -3.59, -0.74, 1.08]]}}}, "notes": {"on all the methods": ["Charges from +2 to −3 were calculated, in a supercell of 72 atoms whose images lie 9.8 Å apart. There, at one mean-value k-point, away from Γ, VASP relaxed 75 defect structures with PBEsol, and then, with r²SCAN, the best at each charge that the defect held. A relaxation stops, often at its first step in the second functional, once it is predicted to gain under 4 meV more in the first or 8 meV in the second (16 after its first step), and that gain is counted. One that runs out of steps may have up to 50 meV left. The size correction (after Kumagai and Oba) uses a static permittivity of 4.4 to 4.6 by axis. Of the structures in PBEsol, 44 began from random distortions, at charges of +1, 0, −1, −2 and −3. Where PBEsol left other forms near the best there, the lowest few were relaxed in r²SCAN too. Last, four in PBEsol began from the best structure of a nearby charge. That stage found no clearly lower state that is counted. After all that, two more structures were supplied, since other runs of ours suggested a lower state or a further stable charge. At +2 there was one from a separate search of ours for the same defect, in r²SCAN and HSE06, whose moves of the atoms were copied from a wider supercell. At +1 there was one that we had relaxed from the structure that was supplied at the next charge. Each was relaxed in r²SCAN in the first supercell and, if it was sound there, in the larger one, which decides. At +2 it gave the only state that the defect holds by itself in r²SCAN. At +1 it gave no clearly lower state that is counted in r²SCAN. This study's search in PBEsol hadn't reached +2.", "Only the nearest neighbours are listed, so longer bonds may be left out.", "Every value leaves out spin–orbit coupling, which in r²SCAN hardly changes the host's gap.", "The host was relaxed with its symmetry kept. On a coarser k-mesh that both codes took, VASP's gap with the supercell's PAW files differs from our DFT code's in HSE06 by −0.005 eV (−0.1%), and in DD-RSH-CAM by −0.001 eV (+0.0%).", "DD-RSH-CAM's share of exact exchange comes from the electronic permittivity in r²SCAN, and wasn't made self-consistent. Fitted to the screening in the random-phase approximation on r²SCAN's bands, its inverse range is 1.42 Å⁻¹.", "The search can still miss a lower structure. In 91 settled defects of a random sample, twelve further random starting structures at each charge that they held lowered the least energy at some Fermi level by over 0.1 eV in 11, in r²SCAN's first supercell. The median of those falls was 0.4 eV (17% of the gap), and the largest 1.9 eV. Counting unstable charges too, 27 of 424 states fell by over 0.1 eV. This record's values include no such further random structures.", "To scale any error here, 0.1 eV is 1.3% of this crystal's gap in HSE06. The tests and other runs of ours that the methods' notes cite mostly used earlier builds of the programs."], "on r²SCAN": ["Aligned by the mean electrostatic potential, HSE06's valence-band top lies 0.89 eV below r²SCAN's, and its conduction-band bottom 0.30 eV above r²SCAN's, whose gap is 6.60 eV with the supercell's settings. Unless it is said below, a deep level stays put while those edges move, so its depth changes by that edge's shift.", "With r²SCAN, VASP also relaxed the states that are stable or nearly so in a larger supercell, of 162 atoms whose images lie 13.8 Å apart, and corrected them likewise. That changed their energies by +0.04 eV at +2, 0.00 eV at +1, −0.02 eV at 0, −0.02 eV at −1, +0.05 eV at −2 and +0.25 eV at −3. The results include those changes, while the structures and the relaxation that follows a capture are the first cell's. Any other charge takes the change of the nearest one that was repeated. Counting from the valence-band top, the first cell alone gave (+2/+1) at 0.44 eV; (+1/0) at 0.84 eV; (0/−1) at 2.50 eV; (−1/−2) at 4.86 eV. Not all of that is settled.", "At a charge of −2, with one unpaired electron and 77% of the atoms' spin on one Cu, it has 4 O at 1.86 to 1.95 Å, where Si had 4 O at 1.61 Å, and lies 0.3 Å off the site. At a charge of −1, with two unpaired electrons and 56% of the atoms' spin on one Cu, it has 4 O at 1.82 to 1.85 Å, where Si had 4 O at 1.61 Å. At a charge of 0, with three unpaired electrons and 40% of the atoms' spin on one Cu, it has 4 O at 1.79 Å, where Si had 4 O at 1.61 Å. At a charge of +1, with four unpaired electrons and 84% of the atoms' spin on one Cu and four O, it has 4 O at 1.80 Å, where Si had 4 O at 1.61 Å. At a charge of +2, with one unpaired electron and 69% of the atoms' spin on two O, it has 3 O at 1.73 to 1.85 Å, where Si had 4 O at 1.61 Å (of which 1 O is now 2.73 Å away), and lies 0.8 Å off the site, and one O atom has moved 1.6 Å off its site, and two O have formed a bond of 1.29 Å.", "At a charge of −3 it or the atoms near it can rearrange, but the best such structure that was found misses being stable by 0.31 eV where it comes nearest: it has 4 O at 1.90 to 2.22 Å, where Si had 4 O at 1.61 Å, and lies 0.5 Å off the site, and one O atom has moved 0.8 Å off its site.", "At a charge of −2 the defect can capture a hole from the valence-band top, which frees 4.93 eV. The atoms then move, by 2.5 amu^½ Å in mass-weighted distance, and give 0.90 eV to phonons, so the emission peaks at 4.03 eV. Of that relaxation, 0.35 eV is the correction for the cell's size, mostly for the ions' polarisation beyond it. The motion and its forces are only those within the cell. By the forces that set off that motion, the phonons' mean energy is 94 meV, and so the Huang–Rhys factor is 9.5. That makes the band 0.69 eV wide at half its height in the cold, and 0.70 eV at 300 K. The two states' parabolas cross 4.5 eV up, which is the classical barrier to capture without light. Any error in HSE06's gap passes into these energies. Stiff modes rule the phonons' mean energy, so the Huang–Rhys factor is a lower bound. This isn't the light of a transition within Cu's own d or f shells, which wasn't calculated. The hole is taken from its band's edge, though by this method it first traps itself in this crystal, by 0.68 eV, which would lower the zero-phonon line by as much. In our tests of an earlier version of this method in GaN, emission peaks were 0.15 to 0.9 eV too low, or 4 to 26% of its gap.", "At a charge of +1 and −1 at least one starting structure didn't settle, or moved atoms too far out for this cell, and is left out. Where Cu has a partly filled d or f shell, its levels are less sure, since r²SCAN misplaces such a shell. The study stops at a charge of +2, though the defect may have more electrons to lose. So a level may be missing, and the formation energy too high where the Fermi level is low.", "At a charge of +2 the last hole lies on the host, is repelled by the defect, and is bound by less than the valence-band top moves from r²SCAN to HSE06, so that charge isn't counted. Whether a charge more positive than +1 is stable isn't known, since that turns on an energy that this method can't give.", "These numbers aren't settled, and are only for information. With the Fermi level at the valence-band top, the formation energy came out at 3.11 eV at a charge of +2. Counted from the valence-band top, the runs put the level (+2/+1) at 0.40 eV.", "O₂ is taken as no richer than at 1000 K and 1 bar, and all else is at 0 K. With the Fermi level less than 1.91 eV below the conduction-band bottom its energy is below zero, so it would form until it had pushed the Fermi level back.", "The size correction reaches 3.7 eV in the first supercell, so the energy at a charge of −2 and −3 is less sure. The level (+1/0) lies inside r²SCAN's own valence band, and would leave the gap if it moved with that edge to HSE06's. By this method, the last hole at a charge of +1 is bound hardly more deeply, if at all, than one that traps itself in the perfect crystal, which gains 0.68 eV with its self-interaction avoided. So it may belong or pass to the host, and that charge may not be stable. HSE06 often makes so wide a gap too narrow, by a few tenths of an eV or, in the widest, by over 2 eV, so levels may lie further from one edge or both than is given, and one just inside the true gap may be missed. The edges' error also passes into the formation energies of charged states, and of those with a shallow or localised carrier.", "The chemical potentials rest on energies at 0 K in r²SCAN, by our DFT code, of the elements, the host and any competing phases, each relaxed within its symmetry and searched for lower magnetic states in small cells. Those phases were picked from lists of known and predicted crystals by earlier calculations and learned potentials' estimates, so one may have been missed. Unmeasured cells that seem to be only the host with a little of the guest weren't counted."], "on HSE06": ["Our DFT code then relaxed the perfect cell and nine of the defect's structures in HSE06, on the same lattice. The perfect cell's atoms moved by up to 0.02 Å, which gained 0.04 eV, and the defect's structures were given the same moves beforehand. The valence-band top and the gap of 7.82 eV are HSE06's by our DFT code for the crystal's own cell, whose atoms were relaxed likewise, but on a k-mesh and with its symmetry kept. That widened the gap by 0.03 eV.", "A charge of +2 isn't counted, since in r²SCAN the last carrier at +2 lies on the host, and is repelled by the defect.", "At each structure's end our DFT code searched for a lower electronic state, with the net spin free. The atoms were held in that search, so it can miss a state that is lower only once they have moved. At a charge of +2 the state that counts is that search's, with three unpaired electrons, and lies 0.10 eV below the state with one unpaired electron from which the search began, which is part of its gain on relaxing.", "At a charge of +1 the defect was also relaxed from the structure and spin that it has in DD-RSH-CAM, which gave no clearly lower state that it holds tightly. At a charge of 0 the defect was also relaxed from the structure and spin that it has in DD-RSH-CAM, which gave no clearly lower state that it holds tightly. Last, this hybrid relaxed the defect straight from each supplied structure. At +2 and +1 that gave the state that counts, whose gain on relaxing is from there.", "With r²SCAN, VASP also relaxed the states that are stable or nearly so in a larger supercell, of 162 atoms whose images lie 13.8 Å apart, and corrected them likewise. That changed their energies by +0.04 eV at +2, 0.00 eV at +1, −0.02 eV at 0, −0.02 eV at −1, +0.05 eV at −2 and +0.25 eV at −3. HSE06 wasn't run in that cell, and its energies at those charges are given the same changes. Any other charge takes the change of the nearest one that was repeated. But the hybrid's state takes −0.18 eV at +1 instead, which is r²SCAN's change for another of its structures or spins.", "As the Fermi level rises through the gap, the defect's charge seems to go from +2 to +1, then 0, then −1, then −2. (+2/+1) isn't settled, and came out 0.59 eV above the valence-band top and 7.23 eV below the conduction-band bottom. (+1/0) lies 1.34 eV above the valence-band top and 6.48 eV below the conduction-band bottom. (0/−1) lies 1.92 eV above the valence-band top and 5.90 eV below the conduction-band bottom. (−1/−2) lies 4.30 eV above the valence-band top and 3.52 eV below the conduction-band bottom.", "Counting from the valence-band top, the study from r²SCAN's energies, in HSE06's gap of 7.79 eV on r²SCAN's structure, has (+2/+1) at 0.40 eV; (+1/0) at 0.82 eV; (0/−1) at 2.51 eV; (−1/−2) at 4.93 eV. Not all of that study's levels are settled.", "At a charge of −2, with one unpaired electron and 81% of the atoms' spin on one Cu, it has 4 O at 1.86 to 1.95 Å, where Si had 4 O at 1.61 Å, and lies 0.3 Å off the site. At a charge of −1, with two unpaired electrons and 58% of the atoms' spin on one Cu, it has 4 O at 1.82 Å, where Si had 4 O at 1.61 Å. At a charge of 0, with three unpaired electrons and 40% of the atoms' spin on one Cu, it has 4 O at 1.79 Å, where Si had 4 O at 1.61 Å. At a charge of +1, with two unpaired electrons and 91% of the atoms' spin on one Cu and two O, it has 3 O at 1.76 to 1.94 Å, where Si had 4 O at 1.61 Å (of which 1 O is now 2.81 Å away), and lies 0.8 Å off the site, and one O atom has moved 1.6 Å off its site, and two O have formed a bond of 1.29 Å. At a charge of +2, with three unpaired electrons and 94% of the atoms' spin on one Cu and four O, it has 3 O at 1.71 to 1.96 Å, where Si had 4 O at 1.61 Å (of which 1 O is now 2.84 Å away), and lies 0.8 Å off the site, and one O atom has moved 1.6 Å off its site, and two O have formed a bond of 1.26 Å.", "The defect's own relaxation in HSE06 gained 5.39 eV at +2, 0.08 eV at +1, 0.01 eV at 0, 0.01 eV at −1, 0.01 eV at −2 and 0.10 eV at −3.", "At a charge of −2 the defect can capture a hole from the valence-band top, which frees 4.30 eV. The atoms then move, by 2.5 amu^½ Å in mass-weighted distance, and give 1.00 eV to phonons, so the emission peaks at 3.31 eV. Of that relaxation, 0.34 eV is the correction for the cell's size, mostly for the ions' polarisation beyond it. The motion and its forces are only those within the cell. By the forces that set off that motion, the phonons' mean energy is 100 meV, and so the Huang–Rhys factor is 10.0. That makes the band 0.74 eV wide at half its height in the cold, and 0.76 eV at 300 K. The two states' parabolas cross 2.7 eV up, which is the classical barrier to capture without light. Any error in HSE06's gap passes into these energies. Stiff modes rule the phonons' mean energy, so the Huang–Rhys factor is a lower bound. This isn't the light of a transition within Cu's own d or f shells, which wasn't calculated. This hybrid's light, as it's calculated here, wasn't checked against measurement.", "At a charge of +1 and −1 at least one starting structure didn't settle, or moved atoms too far out for this cell, and is left out. Where Cu has a partly filled d or f shell, its levels are less sure, since its starting structures and spins come mostly from semilocal functionals, and a hybrid too can misplace such a shell. The study stops at a charge of +2, though the defect may have more electrons to lose. So a level may be missing where the Fermi level is low.", "In the study in r²SCAN, the last hole at a charge of +1 is bound hardly more deeply, if at all, than one that traps itself in the perfect crystal, which gains 0.68 eV with its self-interaction avoided. So it may belong or pass to the host, and that charge may not be stable. HSE06 often makes so wide a gap too narrow, by a few tenths of an eV or, in the widest, by over 2 eV, so levels may lie further from one edge or both than is given, and one just inside the true gap may be missed.", "The search can miss holes that are trapped on separate anions, and the hybrid was given a further start for them only where its notes say so, on one choice of atoms. So a state with several holes may lie lower than any here, by some tenths of an eV or more, which would move or add levels on the valence band's side."], "on DD-RSH-CAM": ["Our DFT code then relaxed the perfect cell and nine of the defect's structures in DD-RSH-CAM, on the same lattice. The perfect cell's atoms moved by up to 0.10 Å, which gained 1.10 eV, and the defect's structures were given the same moves beforehand. The valence-band top and the gap of 10.96 eV are DD-RSH-CAM's by our DFT code for the crystal's own cell, whose atoms were relaxed likewise, but on a k-mesh and with its symmetry kept. That widened the gap by 0.13 eV. DD-RSH-CAM's share of exact exchange falls from 100% at short range to 42% at long range, which is the inverse of the crystal's electronic permittivity, and is half way between at 0.3 Å.", "A charge of +2 isn't counted, since in r²SCAN the last carrier at +2 lies on the host, and is repelled by the defect.", "At each structure's end our DFT code searched for a lower electronic state, with the net spin free. The atoms were held in that search, so it can miss a state that is lower only once they have moved. For the states that count it found none more than 0.03 eV lower.", "At a charge of +1 the defect was also relaxed from the structure and spin that it has in HSE06, which gave no clearly lower state that it holds tightly. At a charge of 0 the defect was also relaxed from the structure and spin that it has in HSE06, which gave no clearly lower state that it holds tightly. Last, this hybrid relaxed the defect straight from each supplied structure. At +2 and +1 that gave the state that counts, whose gain on relaxing is from there.", "With r²SCAN, VASP also relaxed the states that are stable or nearly so in a larger supercell, of 162 atoms whose images lie 13.8 Å apart, and corrected them likewise. That changed their energies by +0.04 eV at +2, 0.00 eV at +1, −0.02 eV at 0, −0.02 eV at −1, +0.05 eV at −2 and +0.25 eV at −3. DD-RSH-CAM wasn't run in that cell, and its energies at those charges are given the same changes. Any other charge takes the change of the nearest one that was repeated. But the hybrid's state takes −0.18 eV at +1 instead, which is r²SCAN's change for another of its structures or spins.", "As the Fermi level rises through the gap, the defect's charge seems to go from +2 to +1, then 0, then −1, then −2. (+2/+1) isn't settled, and came out 2.37 eV above the valence-band top and 8.59 eV below the conduction-band bottom. (+1/0) lies 3.73 eV above the valence-band top and 7.24 eV below the conduction-band bottom. (0/−1) lies 3.73 eV above the valence-band top and 7.23 eV below the conduction-band bottom. (−1/−2) lies 6.03 eV above the valence-band top and 4.94 eV below the conduction-band bottom.", "Counting from the valence-band top, the study from r²SCAN's energies, in HSE06's gap of 7.8 eV, has (+2/+1) at 0.40 eV; (+1/0) at 0.82 eV; (0/−1) at 2.51 eV; (−1/−2) at 4.93 eV. That puts (+2/+1) 7.39 eV, (+1/0) 6.98 eV, (0/−1) 5.28 eV and (−1/−2) 2.86 eV below HSE06's conduction-band bottom. Not all of that study's levels are settled.", "At a charge of −2, with one unpaired electron and 91% of the atoms' spin on one Cu, it has 4 O at 1.87 to 1.92 Å, where Si had 4 O at 1.59 Å, and lies 0.3 Å off the site. At a charge of −1, with two unpaired electrons and 77% of the atoms' spin on one Cu, it has 4 O at 1.78 Å, where Si had 4 O at 1.59 Å. At a charge of 0, with three unpaired electrons and 79% of the atoms' spin on one Cu and one O, it has 4 O at 1.73 to 2.03 Å, where Si had 4 O at 1.59 Å. At a charge of +1, with two unpaired electrons and 81% of the atoms' spin on one Cu and one O, it has 3 O at 1.75 to 1.99 Å, where Si had 4 O at 1.59 Å (of which 1 O is now 2.89 Å away), and lies 0.8 Å off the site, and one O atom has moved 1.6 Å off its site, and two O have formed a bond of 1.26 Å. At a charge of +2, with one unpaired electron and 83% of the atoms' spin on one Cu and two O, it has 3 O at 1.73 to 1.98 Å, where Si had 4 O at 1.59 Å (of which 1 O is now 2.94 Å away), and lies 1.0 Å off the site, and one O atom has moved 1.6 Å off its site, and two O have formed a bond of 1.26 Å.", "The defect's own relaxation in DD-RSH-CAM gained 6.92 eV at +2, 0.51 eV at +1, 0.99 eV at 0, 0.07 eV at −1, 0.15 eV at −2 and 0.62 eV at −3.", "At a charge of −2 the defect can capture a hole from the valence-band top, which frees 6.03 eV. The atoms then move, by 2.7 amu^½ Å in mass-weighted distance, and give 1.32 eV to phonons, so the emission peaks at 4.71 eV. Of that relaxation, 0.38 eV is the correction for the cell's size, mostly for the ions' polarisation beyond it. The motion and its forces are only those within the cell. By the forces that set off that motion, the phonons' mean energy is 99 meV, and so the Huang–Rhys factor is 13. That makes the band 0.85 eV wide at half its height in the cold, and 0.87 eV at 300 K. The two states' parabolas cross 4.2 eV up, which is the classical barrier to capture without light. Any error in DD-RSH-CAM's gap passes into these energies. Stiff modes rule the phonons' mean energy, so the Huang–Rhys factor is a lower bound. This isn't the light of a transition within Cu's own d or f shells, which wasn't calculated. This hybrid's light, as it's calculated here, wasn't checked against measurement.", "At a charge of +1 and −1 at least one starting structure didn't settle, or moved atoms too far out for this cell, and is left out. Where Cu has a partly filled d or f shell, its levels are less sure, since its starting structures and spins come mostly from semilocal functionals, and a hybrid too can misplace such a shell. The study stops at a charge of +2, though the defect may have more electrons to lose. So a level may be missing where the Fermi level is low.", "The charge 0 is stable by only 0.01 eV, which is within this method's error, so it may not be stable at all. In the study in r²SCAN, the last hole at a charge of +1 is bound hardly more deeply, if at all, than one that traps itself in the perfect crystal, which gains 0.68 eV with its self-interaction avoided. So it may belong or pass to the host, and that charge may not be stable. In our tests on oxides of Zn, Cd or main-group metals, DD-RSH-CAM's gap was usually wider than the measured one, in nine of them by 0.7 eV on average. So this gap may be too wide, and levels may lie nearer one edge or both than is given.", "The search can miss holes that are trapped on separate anions, and the hybrid was given a further start for them only where its notes say so, on one choice of atoms. So a state with several holes may lie lower than any here, by some tenths of an eV or more, which would move or add levels on the valence band's side."]}, "run_times": ["HSE06 single point, with a search for lower states, in our DFT code (72 atoms): 142 s on 8 vCPUs (AMD EPYC).", "HSE06 relaxation, with a search for lower states, in our DFT code (72 atoms): 133 s on 8 vCPUs (AMD EPYC).", "HSE06 band edges of the host in our DFT code (9 atoms): 10 s on 16 vCPUs (AMD EPYC).", "HSE06 relaxation of the host's own cell in our DFT code (9 atoms): 19 s on 8 vCPUs (AMD EPYC).", "HSE06 band edges of the host in our DFT code (9 atoms): 29 s on 8 vCPUs (Intel Xeon).", "HSE06 relaxation, with a search for lower states, in our DFT code, 2 runs (72 atoms): 41 to 72 s each on one H200.", "HSE06 relaxation, with a search for lower states, in our DFT code, 8 runs (72 atoms): 19 to 72 s each on one H100.", "DD-RSH-CAM single point, with a search for lower states, in our DFT code (72 atoms): 212 s on 8 vCPUs (AMD EPYC).", "DD-RSH-CAM relaxation, with a search for lower states, in our DFT code (72 atoms): 233 s on 8 vCPUs (AMD EPYC).", "DD-RSH-CAM band edges of the host in our DFT code (9 atoms): 22 s on 16 vCPUs (AMD EPYC).", "DD-RSH-CAM relaxation of the host's own cell in our DFT code (9 atoms): 56 s on 8 vCPUs (AMD EPYC).", "DD-RSH-CAM band edges of the host in our DFT code (9 atoms): 30 s on 8 vCPUs (AMD EPYC).", "DD-RSH-CAM relaxation, with a search for lower states, in our DFT code, 7 runs (72 atoms): 33 to 154 s each on one H100.", "DD-RSH-CAM relaxation, with a search for lower states, in our DFT code, 4 runs (72 atoms): 17 to 82 s each on one H200.", "HSE06 single point, with a search for lower states, in our DFT code (72 atoms): 19 s on one H100.", "DD-RSH-CAM single point, with a search for lower states, in our DFT code (72 atoms): 45 s on one H100.", "HSE06 single point of a reference in our DFT code, 2 runs (1 to 2 atoms): 11 to 38 s each on 8 vCPUs (AMD EPYC).", "r²SCAN single point, with a search for lower states, in our DFT code, 6 runs (72 atoms): 26 to 164 s each on 8 vCPUs (AMD EPYC, AMD EPYC 9755).", "r²SCAN single point of a reference in our DFT code, 2 runs (1 to 2 atoms): 3 to 4 s each on 8 vCPUs (AMD EPYC)."]}